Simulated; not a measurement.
{"formula": "YAu", "space_group": "Pm-3m", "property": "relaxed structure and ground state", "method": {"name": "RPBE", "program": "dft", "in_general": "The crystal is relaxed with density functional theory in a plane-wave PAW code, using RPBE, a GGA functional, with spin. DFT starts from a learned potential's guess (PET-MAD or PET-OMat) where that lies near the starting structure, and from the starting structure too where the guess goes far. A few collinear magnetic orders are tried wherever a moment survives, and the relaxation keeps the starting symmetry unless such an order lowers it. All this is at 0 K, for perfectly ordered crystals, without zero-point energy, spin–orbit coupling, a Hubbard U or long-range dispersion forces."}, "values": {"volume_Å3_per_atom": 24.13, "density_g_per_cm3": 9.84, "formation_energy_eV_per_atom": -0.864, "band_gap_eV": 0.0, "magnetic_order": "none"}, "structure": {"cell": {"a": 3.641}, "sites": [["Y", "1a", 0, 0, 0], ["Au", "1b", 0.5, 0.5, 0.5]], "relaxed_in": "RPBE", "starting_structure": "a measured one from the Crystallography Open Database", "before_relaxation": {"space_group": "Pm-3m", "cell": {"a": 3.559}, "sites": [["Y", "1a", 0, 0, 0], ["Au", "1b", 0.5, 0.5, 0.5]]}}, "measured": ["Measured at an unlisted temperature: a = 3.559 Å (Chao et al., Journal of Applied Physics, 1963; COD 1510318). The relaxed volume is 7.1% larger."], "notes_on_the_results": {"notes": ["Relaxed YAu: space group Pm-3m, 2 atoms in the primitive cell, 24.13 Å³ per atom, 9.84 g/cm³", "Neighbours: Y has 8 Au at 3.15 Å and 6 Y at 3.64 Å. Au has 8 Y at 3.15 Å [cube]. The shortest Au–Au distance is 3.64 Å.", "Formation energy: −0.864 eV per atom, from hcp Y (space group P6_3/mmc) and fcc Au (space group Fm-3m).", "Magnetism: no moments. No lower state came from starting with parallel or opposed spins.", "Band gap (RPBE): none, so it is a metal. The density of states at the Fermi level, averaged over about 0.1 eV, is 0.56 per eV per atom."]}, "run_times": {"this_calculation": ["RPBE single point, 8 runs: from 1 s (2 atoms, 256 k-points, spin-polarised) to 4 s (4 atoms, 512 k-points, spin-polarised, light settings) on 4 vCPUs (AMD EPYC), summing to 16 s.", "RPBE relaxation, 2 runs (2 atoms): 4 s (2,048 k-points, 5 steps) and 5 s (4,394 k-points, 4 steps) on 4 vCPUs (AMD EPYC).", "RPBE single point with band energies (2 atoms, 11×11×11 k-mesh, bands at 176 k-points): 2 s on 4 vCPUs (AMD EPYC).", "Together these used 1.8 vCPU-minutes."]}}